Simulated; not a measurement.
{"formula": "SiP2O7", "space_group": "P6_3/m", "property": "point defect", "of": {"defect": "N on O's site", "site": ["O", "2c", "1/3", "2/3", 0.25]}, "method": {"name": "r²SCAN supercell at one k-point, searched from several starting structures in PBEsol, relaxed in VASP, given its energies by single points in our DFT code, corrected for its size, and set against HSE06's band edges", "program": "VASP 6.6.1 for the supercells' structures, with our DFT code for their energies, our DFT code for the band edges and the permittivity, and pydefect 0.10.1 for the correction", "known_error": "Twenty-four acceptors' levels were 0.26 eV from measured ones on average, and mostly too deep; formation energies were 0.5 eV off for Schottky and Frenkel pairs, nearly all in halides, and a like calculation of neutral oxygen vacancies was 0.8 eV off. All those tests but the oxygen vacancies' had VASP's energies for the supercells, and not our DFT code's. The cells weren't relaxed again in our DFT code, which would usually change the energies only slightly. A capture's relaxation and emission peak are more sensitive to that."}, "notes": ["Charges from +1 to −1 were calculated, in a supercell of 80 atoms whose images lie 9.4 Å apart. There, at one mean-value k-point, away from Γ, VASP relaxed eleven defect structures with PBEsol, and then, with r²SCAN, the best at each charge that the defect held. A relaxation stops, often at its first step in the second functional, once it is predicted to gain under 4 meV more in the first or 8 meV in the second, and that gain is counted. One that runs out of steps may have up to 50 meV left. The size correction (after Kumagai and Oba) uses a static permittivity of 5.6 to 6.1 by axis. Of two sites it is on the one that is lowest at a charge of −1, by 1.23 eV in PBEsol. Its other charges were started only there, and on another site its levels may differ.", "Each charge's spin was chosen at a k-point that splits degenerate levels, and in PBEsol unless another came close there, so a higher one may be the true one. Only the nearest neighbours are listed, so longer bonds may be left out. HSE06 often makes so wide a gap too narrow, by a few tenths of an eV or, in the widest, by over 2 eV, so levels may lie further from one edge or both than is given, and one just inside the true gap may be missed. The edges' error also passes into the formation energies of charged states, and of those with a shallow or localised carrier.", "The remaining notes are on the crystal's structure and ground state.", "A real form can lie above another if it is made at high pressure or temperature. DFT can also misrank two forms, as r²SCAN puts rutile above anatase, and hcp Co above bcc.", "The gap in r²SCAN is typically 20 to 30% too narrow, by our tests."], "caution": "Some of these results are doubtful; see the notes after them.", "structure": {"cell": {"a": 4.718, "c": 12.032}, "sites": [["Si", "2b", 0, 0, 0], ["P", "4f", "1/3", "2/3", 0.12], ["O", "2c", "1/3", "2/3", 0.25], ["O", "12i", 0.0637, 0.3298, 0.086]], "relaxed_in": "r²SCAN", "starting_structure": "a measured one from the Crystallography Open Database"}, "values": {"host_band_gap_eV": 8.19, "stable_charges": null, "transition_levels": [{"charges": "+1/0", "above_valence_band_eV": null, "below_conduction_band_eV": null}, {"charges": "0/-1", "above_valence_band_eV": 2.52, "below_conduction_band_eV": 5.66}], "formation_energy_with_fermi_level_at_valence_band_top_eV": {"+1": null, "0": 2.54, "-1": 5.06}, "formation_energy_with_fermi_level_in_mid_gap_eV": 0.97, "growth_for_these_energies": {"favours_the_defect": "most", "chemical_potentials_from_elements_at_0_K_eV": {"N": -1.03, "O": -3.14}, "in_equilibrium_with": ["N₂ gas at 1000 K and 1 bar", "elemental P", "solid Si₅O(PO₄)₆ from the Materials Project"]}, "unpaired_electrons": {"+1": null, "0": 1, "-1": 0}, "capture_of_a_carrier": {"charge_before": 0, "captures": "electron", "zero_phonon_line_eV": 5.66, "relaxation_energy_eV": 1.52, "mean_phonon_energy_meV": 104, "huang_rhys_factor": null, "classical_barrier_to_nonradiative_capture_eV": 2.81, "emission_peak_if_radiative_eV": 4.14, "emission_width_at_300_K_eV": 0.95}}, "ground_state": {"method": "r²SCAN", "program": "our DFT code", "energy_above_hull_meV_per_atom": 6, "magnetic_order": "none"}, "notes_on_the_results": {"notes": ["Aligned by the mean electrostatic potential, HSE06's valence-band top lies 0.90 eV below r²SCAN's, and its conduction-band bottom 0.32 eV above r²SCAN's, whose gap is 6.96 eV with the supercell's settings. Unless it is said below, a deep level stays put while those edges move, so its depth changes by that edge's shift.", "The formation energies and levels are from single points in our DFT code with r²SCAN, at the same k-point, on the structures that VASP relaxed: the perfect cell's and the defect's at charges of +1, 0 and −1. The elements' energies are our DFT code's too, as the chemical potentials are. The structures, the spins, the orbitals that decide which states count and the relaxation that follows a capture are VASP's. So are r²SCAN's own gap and band edges above, and the energy by which the perfect crystal traps a carrier, which therefore compares only roughly with the energies here.", "At a charge of −1, it has 2 P at 1.54 Å, where O had 2 P at 1.56 Å. At a charge of 0, with one unpaired electron and 65% of the atoms' spin on one N, it has 2 P at 1.61 Å, where O had 2 P at 1.56 Å, and lies 0.3 Å off the site. At a charge of +1, with two unpaired electrons and 52% of the atoms' spin on one N, it has 2 P at 1.64 Å, where O had 2 P at 1.56 Å.", "At a charge of 0 the defect can capture an electron from the conduction-band bottom, which frees 5.66 eV. The atoms then move, by 4.1 amu^½ Å in mass-weighted distance, and give 1.52 eV to phonons, so the emission peaks at 4.14 eV. Of that relaxation, 0.45 eV is the correction for the cell's size, mostly for the ions' polarisation beyond it. The motion and its forces are only those within the cell. By the forces that set off that motion, the phonons' mean energy is 104 meV, and so the Huang–Rhys factor is 15. That makes the band 0.94 eV wide at half its height in the cold, and 0.95 eV at 300 K. The two states' parabolas cross 2.8 eV up, which is the classical barrier to capture without light. Any error in HSE06's gap passes into these energies. Stiff modes rule the phonons' mean energy, and far softer ones the atoms' motion, so that Huang–Rhys factor can't be trusted. The electron is taken from its band's edge, though by this method it first traps itself in this crystal, by 1.65 eV, which would lower the zero-phonon line by as much. In our tests in GaN, this method's emission peaks were 0.15 to 0.9 eV too low.", "This method gives each carrier all of its band edge's move from r²SCAN to HSE06, or none of it, though a carrier may really take a part. Carriers that several atoms near the defect share are given none, which may leave the calculated state too low at a charge of +1. So the energy at a charge of +1 turns on that, and isn't settled. That leaves the list of stable charges and the level (+1/0) unsettled.", "N₂ and O₂ are taken as no richer than at 1000 K and 1 bar, and all else is at 0 K. With the Fermi level less than 3.13 eV below the conduction-band bottom its energy is below zero, so it would form until it had pushed the Fermi level back.", "With two or more holes, this defect may have a lower structure than the search found, since the atoms around it can then bond or move in more ways than were tried. So the values that this is likeliest to change aren't given, and the others are for the structures that were found.", "The remaining notes are on the crystal's structure and ground state.", "The crystal's relaxation began in space group P6_3 with 20 atoms in the primitive cell, and ended within 0.03 Å of the higher symmetry of space group P6_3/m.", "The crystal lies 6 meV per atom above another structure of this formula, a measured one (COD 8103663) in space group P2_1/c."]}, "run_times": {"this_property": ["Our DFT code, r²SCAN single point (20 atoms, 50 k-points): 8 s on 4 vCPUs (AMD EPYC).", "Our DFT code, HSE06 single point with band energies (20 atoms, 32 k-points, bands at 1 k-point): 27 s on 16 vCPUs (AMD EPYC).", "Our DFT code, r²SCAN single point with band energies (20 atoms, 108 k-points, bands at 4 k-points): 10 s on 4 vCPUs (AMD EPYC).", "Our DFT code, r²SCAN DFPT Γ-point phonons, permittivity and Born charges with their ground state (20 atoms, 50 k-points, further k-points of its own for the field's response): 24 s on 16 vCPUs (AMD EPYC).", "pydefect, finite-size charge corrections, 12 runs: 2 to 3 s each on 4 vCPUs (AMD EPYC), summing to 31 s.", "Our DFT code, r²SCAN single point, 4 runs (80 atoms, 1 k-point): from 10 s to 1.8 min (spin-polarised, charged cell) on 4 vCPUs (Intel Xeon), summing to 3.8 min.", "Its runs, timed or not, include those on the perfect crystal, and any on an element, but not those behind its hull of competing phases."]}}